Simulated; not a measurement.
{"formula": "Y2Pt3Al9", "space_group": "C2/c", "property": "plasma frequency and Fermi velocity", "method": {"name": "r²SCAN", "program": "The DFT code and BoltzTraP2 26.3.1", "known_error": "In our tests on 28 metals, its plasma frequencies missed the measured ones by 13% in the median and were mostly too high, most of all in the magnets Fe and FeSn, at 1.7 and 2.6 times the measured."}, "notes": ["BoltzTraP2 interpolated the bands from 2557 irreducible k-points. The sums over the Fermi surface are at 300 K, without spin–orbit coupling. The plasma frequency is Drude's, unscreened. All electrons are taken to have one mean free path λ, which isn't calculated. Correlations that make electrons heavier are left out.", "These are the figures of the magnetic order that is given, and can change much with that order."], "caution": "The crystal's structure or ground state is in some doubt; see the notes after the results.", "values": {"plasma_frequency_eV": 1.55, "rms_fermi_velocity_1e5_m_per_s": 2.56, "resistivity_times_mean_free_path_1e-16_ohm_m2": 57.2, "lowest_plasma_frequency_eV": 1.26, "highest_plasma_frequency_eV": 1.88, "resistivity_times_mean_free_path_along_best_axis_1e-16_ohm_m2": 40.5, "resistivity_times_mean_free_path_along_worst_axis_1e-16_ohm_m2": 84.2, "spin_polarisation_of_current_percent": 91}, "structure": {"cell": {"a": 13.206, "b": 7.595, "c": 10.379, "beta": 115.13}, "sites": [["Y", "8f", 0.1691, 0.0841, 0.2496], ["Pt", "4c", 0.25, 0.25, 0], ["Pt", "8f", 0.0854, 0.2429, 0.5001], ["Al", "4e", 0, 0.3735, 0.25], ["Al", "8f", 0.059, 0.0835, 0.9259], ["Al", "8f", 0.1029, 0.3154, 0.7483], ["Al", "8f", 0.1026, 0.4158, 0.0588], ["Al", "8f", 0.2254, 0.417, 0.4288]], "relaxed_in": "r²SCAN", "starting_structure": "a calculated one from the Alexandria database"}, "ground_state": {"method": "r²SCAN", "program": "dft", "energy_above_hull_meV_per_atom": 41, "magnetic_order": "ferromagnetic"}, "notes_on_the_results": {"notes": ["The plasma frequency is 1.88 eV at 5° from the normal to the ab plane, 1.44 at 5° from a and 1.26 along b, with a root mean square of 1.55.", "The resistivity times λ is 40.5 × 10⁻¹⁶ Ω m² at 4° from the normal to the ab plane, 63.0 at 4° from a and 84.2 along b, with a harmonic mean of 57.2.", "The mean plasma frequency is 1.51 eV for the majority spin and 0.32 eV for the minority spin, which add in squares. In these sums the two spins have 0.22 and 0.02 states per eV and atom, with root-mean-square velocities of 2.59 and 2.05 × 10⁵ m/s. With one relaxation time, the current's spin polarisation is 91%, in favour of the majority spin.", "The remaining notes are on the crystal's structure and ground state.", "DFT often gives a metal weak moments that the real one lacks, so this one's may not be real."]}, "run_times": {"this_property": ["r²SCAN single point with band energies, 16 runs (28 atoms, 200 k-points, spin-polarised): from 39 s (bands at 55 k-points) to 2.4 min (bands at 320 k-points) on 16 vCPUs (AMD EPYC), summing to 26 min.", "BoltzTraP2, band interpolation and Boltzmann transport, 5 runs (28 atoms, 16 bands): from 3 s (55 irreducible k-points) to 31 s (2,557 irreducible k-points) on 4 vCPUs (Intel Xeon), summing to 46 s.", "Together these used 7.0 vCPU-hours."]}}